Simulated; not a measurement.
{"property": "capture of carriers at a defect's level", "host": "zinc-blende CdTe", "formula": "CdTe", "space_group": "F-43m", "defect": "Mo on a site of Cd", "symbol": "Mo_Cd", "level": "(+1/0)", "series": ["Capture at the levels of Mo_Cd in zinc-blende CdTe", "Capture at the (+1/0) level of Mo_Cd in zinc-blende CdTe, alone and with a neighbouring defect", "Capture at the (+1/0) level of defects on a site of Cd in zinc-blende CdTe", "Capture at the (+1/0) level of Mo on a cation's site, in several hosts"], "method": "Every value is calculated by DFT, and not measured, in our plane-wave PAW DFT code. Each is under its method's name: the screened hybrid HSE06; DD-r²SCAN, which is r²SCAN with a share of 1/ε∞ = 0.133 of unscreened exact exchange; the middle-range hybrid HISS; or plain r²SCAN, whose gap is too narrow. The cell has 216 sites, on r²SCAN's lattice, with one mean-value k-point and smooth cutoffs centred on 330 eV (HSE06 and HISS) and 540 eV (DD-r²SCAN and r²SCAN). The defect's runs and the band edges take large frozen cores for Cd and Te. Each charge's start came from a search of many sites, shapes and spins in r²SCAN and HSE06. HSE06 relaxed those starts. To find two states that a downhill path joins, one charge's structure is then given the other charge and relaxed. Each method relaxed both states at those spins, and followed each along the line through the minima, with closed shells kept unpolarised. Lower electronic states were searched for at both minima's structures, and not at the other points. The points take a looser SCF tolerance than the default, which moved a test's energy by under 0.2 meV. Where the carrier leaves its orbital on the defect, the difference of the two curves is extended as a straight line. Levels have Kumagai and Oba's correction (Phys. Rev. B 89, 195205), and count from that method's own band edges. The ions beyond the cell are added, as a second vibration that a point charge displaces, to the relaxation energies, Huang–Rhys factors, light, barriers and cross-sections. Cross-sections follow Alkauskas, Yan and Van de Walle (Phys. Rev. B 90, 075202), on each method's anharmonic curves. All take HSE06's electron–phonon coupling with the bands within 26 meV of the edge, uncorrected for the cell's charge, and a point charge's Sommerfeld factor at HSE06's harmonic mean mass. That analysis is by our own code. There is no spin–orbit coupling, dispersion term, vibrational entropy or narrowing of the gap by vibrations.", "lab_check": {"result": "This kind missed most of the marks that were set before it was compared with measurements. Only its levels passed. The figures are HSE06's, mostly for Si, Ge and GaN, and no gate oxide or silicon nitride was checked.", "levels": "Passed in HSE06 and DD-r²SCAN, and missed in the other two. 55 of 57 were found, and missed by 0.13 eV on average (10% of the gap), and by up to 0.67. DD-r²SCAN's missed by 0.13, HISS's by 0.18 and r²SCAN's by 0.28. Differences within a host missed by 0.14 eV, which is 90% of their mean size, though those over 0.2 eV had the right sign in 93% of pairs. The only three in oxides (Ga₂O₃ and ZnO) were all about 0.4 eV too shallow (34 to 71% of their depth). HSE06's gaps of GaN and AlN are 8% too narrow, and the other hybrids' 5 to 16% too wide. Oxides' gaps may be further off.", "relaxation_energies": "Missed. 20 were too large by 0.17 eV on average (53% of the measured mean), as an offset and not a factor, and the other hybrids' were larger still. In GaN about 0.07 eV of that comes from how the measured ones are defined. Changes within a host were good to 28%, and those over 0.1 eV had the right sign in 96% of pairs. Ten phonon energies were 37% too low, largely as they leave out the ions beyond the cell.", "light": "Missed. All 16 energies were too low, by 0.45 eV on average (17%; DD-r²SCAN's missed by 12% and HISS's by 11%) and by up to 1.3 in ZnO, though changes over 0.2 eV within a host all had the right sign. Ten widths in GaN were within 11% on average, but their order was unreliable.", "cross_sections": "Missed badly. 30 of 44 got a value. The 16 that release under three times their relaxation energy were off by a median factor of 10, and by up to 10⁵. The other 14 were off by a median factor of about 6,000, and by up to 10¹⁰ or more, nearly all too low, as were all 7 at attractive centres.", "barriers": "Missed. The cross-sections' own had a value for only 11, which missed by 0.02 eV on average, or as much as their size. Of the 16 classical barriers on the curves, 8 were under 0.1 eV, and the rest were 0.12 to 2.3 eV. So a high barrier or a small cross-section here doesn't show that the real capture is slow."}, "known_error": "A random sample, of 69 levels of 25 defects, was repeated in HSE06 in a cell about twice as large, at one k-point. In gaps over 2 eV the levels moved by 0.3% of the gap on average, the relaxation energies by 1.5% of their mean and the barriers by 5% of theirs. In narrower gaps those were 1.3%, 7% and 27%, the last mostly in a few cases. Cross-sections typically moved under twofold, but at worst by over 10⁵ (in Ge). By the later, fuller set of those repeats, about one in nine distances between the minima, and one in seven Huang–Rhys factors, moved by 10% or more. Searching 26 crossings in all coordinates changed their barriers by about 20% of their mean, and lowered 5 by over 0.1 eV. In a small cell, VASP's HSE06 repeated 172 sums of the two relaxation energies to 0.3% of their mean in the wider gaps, and to 0.5% in the narrower. In one more it ended in another electronic state, and was 55% higher. A barrier that rests on an extended curve is rough. Searching 47 defects again, with three times the random moves, found a state that was over 0.1 eV lower at 5 of their 154 stable charges (3%), all in oxides.", "definitions": "Q is the mass-weighted distance along the straight line from the higher charge's minimum (x = 0) to the lower's (x = 1). A charge's relaxation energy is its energy at the other's structure above its own minimum. Its phonon energy is from the cell's curvature along Q about that minimum, and its Huang–Rhys factor counts the phonons in its relaxation. A barrier on the curves is the least classical energy at which the two states meet, with the carrier at its band's edge. Tunnelling or a crossing off the line can make a real activation energy far lower, and a repulsive centre's field adds to it. Marcus's is (released − λ)²/4λ, for the mean relaxation energy λ, where the two are within twofold. A capture is inverted if it releases more than the final charge's relaxation energy. Light's energies are vertical ones, between the level and that band's edge. They're given where they lie in the gap and both charges keep the carrier on the defect, and don't show that it glows. A width is at half height, for a Gaussian. It takes one vibration along the line for all those in the cell, and so is narrower than they would give wherever soft and stiff ones both take part. A cross-section is for direct capture by many phonons alone, into one final structure, and is the coefficient over √(3kT/m), with the density-of-states mass. It leaves out capture through excited or hydrogen-like states, other vibrations, Auger capture and light, so a real one can be far larger. The carrier is taken to be in its band, though many oxides trap holes by themselves. A host's atom between the sites, with an empty site beside it, has sometimes just swung aside by about 1 Å, with its bonds whole. A small v is a vacancy.", "band_gap_eV": {"HSE06": 1.51, "DD-r²SCAN": 1.8, "HISS": 1.85, "r²SCAN": 1.17}, "level_above_valence_band_eV": {"HSE06": 0.89, "DD-r²SCAN": 1.01, "HISS": 0.84, "r²SCAN": 0.81}, "distance_between_the_minima_u½Å": {"HSE06": 6.08, "DD-r²SCAN": 6.09, "HISS": 5.78, "r²SCAN": 6.11}, "longest_move_of_an_atom_Å": {"HSE06": 0.23, "DD-r²SCAN": 0.23, "HISS": 0.23, "r²SCAN": 0.23}, "part_of_each_relaxation_energy_from_ions_beyond_the_cell_eV": 0.04, "states": [{"charge": 1, "net_spin_μB": 3, "structure_in_HSE06": "One Mo lies on a 4-fold site of Cd, with 4 Te at 2.71 to 2.73 Å.", "relaxation_energy_eV": {"HSE06": 0.31, "DD-r²SCAN": 0.32, "HISS": 0.34, "r²SCAN": 0.28}, "phonon_energy_meV": {"HSE06": 8, "DD-r²SCAN": 8, "HISS": 9, "r²SCAN": 7}, "Huang_Rhys_factor": {"HSE06": 37.0, "DD-r²SCAN": 37.0, "HISS": 37.0, "r²SCAN": 35.0}}, {"charge": 0, "net_spin_μB": 4, "structure_in_HSE06": "One Mo lies on a 4-fold site of Cd, with 4 Te at 2.79 to 2.80 Å.", "relaxation_energy_eV": {"HSE06": 0.3, "DD-r²SCAN": 0.3, "HISS": 0.33, "r²SCAN": 0.26}, "phonon_energy_meV": {"HSE06": 8, "DD-r²SCAN": 8, "HISS": 9, "r²SCAN": 7}, "Huang_Rhys_factor": {"HSE06": 35.0, "DD-r²SCAN": 35.0, "HISS": 35.0, "r²SCAN": 32.0}}], "electron_capture": {"reaction": "Mo_Cd(+1) + e⁻ → Mo_Cd(0)", "centre": "attractive", "energy_released_eV": {"HSE06": 0.63, "DD-r²SCAN": 0.79, "HISS": 1.01, "r²SCAN": 0.36}, "barrier_rests_on_an_extended_curve_in": "HSE06, DD-r²SCAN, HISS and r²SCAN", "barrier_on_the_curves_eV": {"HSE06": 0.1, "DD-r²SCAN": 0.22, "HISS": 0.42, "r²SCAN": 0.01}, "Marcus's_barrier_eV": {"HSE06": 0.09, "DD-r²SCAN": 0.18, "HISS": 0.34, "r²SCAN": 0.01}, "emitted_light_eV": {"HSE06": 0.33, "DD-r²SCAN": 0.49, "HISS": 0.68, "r²SCAN": 0.1}, "its_width_at_0_K_eV": {"HSE06": 0.12, "DD-r²SCAN": 0.12, "HISS": 0.13}, "absorbed_light_that_frees_the_carrier_eV": {"HSE06": 0.94, "DD-r²SCAN": 1.11, "HISS": 1.35, "r²SCAN": 0.64}, "doubts_on_the_cross_section": "The coupling along the line is very weak, as it is where symmetry forbids it, so other vibrations, or a band just past the edge, may carry the capture. The coupling is that of one of several orbitals of nearly the same energy, so the carrier's own may differ. An attractive centre often captures much faster through its hydrogen-like states.", "direct_multiphonon_cross_section_at_300_K_cm²": {"HSE06": 1.1e-20, "DD-r²SCAN": 2.1e-22, "HISS": "under 1e-24", "r²SCAN": 2.1e-19}, "in_HSE06": {"coupling_eV_per_u½Å": 0.0, "coupling_taken_at": "Mo_Cd(0)", "Sommerfeld_factor_at_300_K": 4.8, "coefficient_at_300_K_cm³_per_s": 4.1e-13, "cross_section_cm²": {"150 K": 1.2e-21, "450 K": 2.1e-20}, "its_activation_energy_near_300_K_eV": 0.06}}, "hole_capture": {"reaction": "Mo_Cd(0) + h⁺ → Mo_Cd(+1)", "centre": "neutral", "energy_released_eV": {"HSE06": 0.89, "DD-r²SCAN": 1.01, "HISS": 0.84, "r²SCAN": 0.81}, "barrier_rests_on_an_extended_curve_in": "HSE06, DD-r²SCAN, HISS and r²SCAN", "barrier_on_the_curves_eV": {"HSE06": 0.27, "DD-r²SCAN": 0.38, "HISS": 0.19, "r²SCAN": 0.26}, "Marcus's_barrier_eV": {"HSE06": 0.28, "DD-r²SCAN": 0.39, "HISS": 0.19, "r²SCAN": 0.27}, "emitted_light_eV": {"HSE06": 0.57, "DD-r²SCAN": 0.69, "HISS": 0.5, "r²SCAN": 0.53}, "its_width_at_0_K_eV": {"HSE06": 0.13, "DD-r²SCAN": 0.13, "HISS": 0.14, "r²SCAN": 0.12}, "absorbed_light_that_frees_the_carrier_eV": {"HSE06": 1.18, "DD-r²SCAN": 1.31, "HISS": 1.17, "r²SCAN": 1.07}, "direct_multiphonon_cross_section_at_300_K_cm²": {"HSE06": 1.6e-18, "DD-r²SCAN": 3.3e-20, "HISS": 2.1e-17, "r²SCAN": 2.5e-18}, "its_range_among_the_hybrids_in_decades": 2.8, "in_HSE06": {"coupling_eV_per_u½Å": 0.004, "coupling_taken_at": "Mo_Cd(+1)", "Sommerfeld_factor_at_300_K": 1.0, "coefficient_at_300_K_cm³_per_s": 2.1e-11, "cross_section_cm²": {"150 K": 1.2e-21, "450 K": 2.5e-17}, "its_activation_energy_near_300_K_eV": 0.21}}, "agreement_between_methods": {"the_level_lies": {"in the gap's upper half": "HSE06, DD-r²SCAN and r²SCAN", "in the gap's lower half": "HISS"}, "the_lower_barrier_on_the_curves_is": {"the electron's": "HSE06, DD-r²SCAN and r²SCAN", "the hole's": "HISS"}, "the_electron's_capture_is": {"inverted": "HSE06, DD-r²SCAN, HISS and r²SCAN"}, "the_hole's_capture_is": {"inverted": "HSE06, DD-r²SCAN, HISS and r²SCAN"}, "range_of_λ_among_the_hybrids_as_percent_of_its_mean": 9}, "atoms_in_HSE06": {"orbital_that_takes_the_carrier": "By Löwdin's projections at x = 0.5 and one k-point, which can make like atoms differ, it has 54% on Mo1 (mostly d), 14% on Te1 (mostly p) and 14% on Te2 (mostly p), and 2% on the half of the atoms that is furthest from the defect.", "bonds_and_near_distances_that_change_most_Å_from_+1_to_0": ["Cd1–Te1 2.925 → 2.834", "Cd2–Te2 2.925 → 2.835", "Te1–Mo1 2.713 → 2.795", "Te2–Mo1 2.713 → 2.795", "Te4–Mo1 2.728 → 2.800", "Te3–Mo1 2.723 → 2.791"], "columns": "atom | place at x = 0, in Å from the defect's middle | move to x = 1, in Å | moments at x = 0 and 1, in μB | Bader charges likewise", "nearest_atoms": ["Mo1 | 0.00 0.00 0.00 | 0.00 -0.18 0.00 | 2.58 3.35 | 0.92 0.80", "Te1 | 1.52 -1.67 -1.50 | 0.16 0.01 -0.17 | 0.03 0.08 | -0.60 -0.67", "Te2 | -1.50 -1.67 1.52 | -0.17 0.01 0.16 | 0.03 0.08 | -0.60 -0.67", "Te3 | 1.69 1.31 1.69 | -0.01 0.00 -0.01 | 0.06 0.08 | -0.66 -0.66", "Te4 | -1.69 1.32 -1.69 | 0.02 -0.01 0.02 | 0.06 0.08 | -0.67 -0.67", "Cd1 | 3.27 -0.13 -3.26 | 0.10 -0.01 -0.10 | 0.01 0.02 | 0.62 0.62", "Cd2 | -3.26 -0.13 3.27 | -0.10 -0.01 0.10 | 0.01 0.02 | 0.62 0.62"]}, "curves_in_HSE06": {"columns": "x | Q in u½Å | the cell's energy in eV above its own minimum, of Mo_Cd(+1) | of Mo_Cd(0). Brackets mark a point that the curve leaves out, as one charge's electrons are changing their state there or before it, and a dash one that wasn't obtained.", "points": ["-3.01 | -18.29 | 2.658 | –", "-2.26 | -13.75 | 1.422 | –", "-1.49 | -9.09 | 0.605 | –", "-0.72 | -4.37 | 0.139 | (0.658)", "0.00 | 0.00 | 0.000 | 0.256", "0.25 | 1.52 | 0.017 | 0.147", "0.50 | 3.04 | 0.067 | 0.066", "0.75 | 4.56 | 0.153 | 0.017", "1.00 | 6.08 | 0.272 | 0.000", "1.72 | 10.49 | (0.637) | 0.150", "2.44 | 14.84 | – | 0.611", "3.16 | 19.21 | – | 1.404", "3.91 | 23.81 | – | 2.597"]}, "host_crystal": {"primitive_cell_Å": ["3.2787 -3.2787 0.0000", "-3.2787 0.0000 -3.2787", "3.2787 3.2787 0.0000"], "supercell_matrix": [[-3, -6, -3], [-3, 0, 3], [-3, 0, -3]], "nearest_image_Å": 19.7, "means_over_directions_in_r²SCAN": {"optical_permittivity": 7.52, "static_permittivity": 10.7, "mean_longitudinal_optical_phonon_meV": 20}, "masses_of_one_band_and_valley_in_HSE06": {"electron": {"density_of_states": 0.097, "harmonic_mean": 0.097}, "hole": {"density_of_states": 0.79, "harmonic_mean": 0.22}}}, "run_times": ["HSE06 relaxation and search for lower electronic states in our DFT code, 3 runs (216 atoms): 95 to 119 s each on one H100.", "HSE06 in our DFT code: both charges' relaxations, the points of both curves, and the searches for lower electronic states (216 atoms): 784 s on one H100.", "HSE06 relaxation of the perfect supercell, and band edges in the primitive cell, in our DFT code (216 atoms): 21 s on one H100.", "HSE06 electron–phonon couplings with the band edges in our DFT code (216 atoms): 451 s on one H100.", "DD-r²SCAN in our DFT code: both charges' relaxations, the points of both curves, and the searches for lower electronic states (216 atoms): 2,173 s on one H100.", "DD-r²SCAN relaxation of the perfect supercell, and band edges in the primitive cell, in our DFT code (216 atoms): 25 s on one H100.", "HISS in our DFT code: both charges' relaxations, the points of both curves, and the searches for lower electronic states (216 atoms): 898 s on one H100.", "HISS relaxation of the perfect supercell, and band edges in the primitive cell, in our DFT code (216 atoms): 27 s on one H100.", "r²SCAN in our DFT code: both charges' relaxations, the points of both curves, and the searches for lower electronic states (216 atoms): 7,489 s on 32 vCPUs (AMD EPYC).", "r²SCAN relaxation of the perfect supercell, and band edges in the primitive cell, in our DFT code (216 atoms): 107 s on 32 vCPUs (Intel Xeon)."]}